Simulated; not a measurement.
{"formula": "Rb2NiCo2S4", "space_group": "Fmmm", "property": "magnetic ordering temperature, exchange couplings and magnons", "method": {"name": "r²SCAN fit to collinear orders' energies, with a classical Monte Carlo", "program": "The DFT code and UppASD 6.0.2", "known_error": "On insulators in our tests, it came within a quarter of the measured ordering temperature for 8 of 17, and was mostly too high."}, "notes": ["The couplings are from the energies of collinear orders, with the relaxed crystal held. 14 runs were made, in cells of up to 18 atoms. The k-meshes have 42 to 84 points.", "The Curie–Weiss temperature is much rougher than an ordering temperature, and can have the wrong sign where couplings compete.", "A coupling's neighbours are the number of such pairs that an atom of its first site has, on average.", "With the same couplings, quantum spins S would have mean-field and Curie–Weiss temperatures (S + 1)/S times as large as these classical ones.", "The remaining notes are on the crystal's structure and ground state.", "r²SCAN's large moments can open a gap in a chalcogenide or pnictide of Fe, Co or Ni that is really a metal, as FeSe is, though a real gap may also be over twice as wide.", "r²SCAN can choose the wrong magnetic order, or give one to a crystal that really has none."], "caution": "Some of these results are doubtful; see the notes after them.", "structure": {"cell": {"a": 5.77, "b": 9.896, "c": 14.026}, "sites": [["Rb", "8i", 0, 0, 0.3377], ["Ni", "4a", 0, 0, 0], ["Co", "8e", 0.25, 0.25, 0], ["S", "16m", 0, 0.1667, 0.1038]], "relaxed_in": "r²SCAN", "starting_structure": "a calculated one from the Open Quantum Materials Database"}, "values": {"neel_temperature_K": 38, "mean_field_temperature_K": 165, "curie_weiss_temperature_K": 148, "model_keeps_the_order": true, "magnon_bandwidth_meV": 150, "fastest_magnon_speed_km_per_s": 9.5, "mean_spins_with_what_they_induce_μB": {"Co": 1.0}, "chief_couplings": [{"pair": "Co–Co", "distance_Å": 2.88, "neighbours": 2, "spins": "parallel", "J_meV": 18.2}, {"pair": "Co–Co", "distance_Å": 4.95, "neighbours": 2, "spins": "opposed", "J_meV": -1.1}, {"pair": "Co–Co", "distance_Å": 5.77, "neighbours": 2, "spins": "parallel", "J_meV": 2.1}]}, "ground_state": {"method": "r²SCAN", "program": "dft", "energy_above_hull_meV_per_atom": 38, "magnetic_order": "antiferromagnetic"}, "notes_on_the_results": {"notes": ["They are fitted to E = −Σ J e·e over pairs of unit vectors, so a positive J favours parallel spins. There are 6 couplings, out to 7.0 Å, which take in those of longer bonds. Of the couplings, 3 are too small to tell from none, and taken as none. The fit misses the energies by 0.60 meV per spin, where those energies span 39 meV per spin. So large a misfit could hide weak couplings that matter, so the results are rough.", "All of one atom's couplings add up to: Co +42.8 meV. In such a sum each counts as positive where it favours this order. In the model, parallel spins lie 2.2 meV per spin above this order, with the structure held.", "In the model this order is stable against every small turn, so no spiral, canting or other order lies lower.", "In one direction its order has next to no stiffness, since its layers or chains are hardly coupled or since couplings cancel, and a lone layer or chain of such spins never quite orders. So the Monte Carlo's figure is only an estimate: the temperature at which the order spreads across the finite sample that was simulated, or across one of its layers. Whether and where the real crystal orders would depend on its anisotropy and on quantum fluctuations, which are left out.", "The magnons are from linear spin-wave theory without anisotropy. The long waves' speed in the slowest direction couldn't be settled."]}, "run_times": {"this_property": ["r²SCAN single point, 10 runs (spin-polarised): from 28 s (9 atoms, 84 k-points) to 72 s (18 atoms, 48 k-points) on 4 vCPUs (Intel Xeon), summing to 8.8 min.", "r²SCAN single point, 4 runs (18 atoms, 60 k-points, spin-polarised): 15 to 26 s each on 16 vCPUs, summing to 89 s.", "UppASD, classical Heisenberg Monte Carlo temperature scan with the model's ground state and spin waves (4 spins and 12 couplings per cell, supercells of some thousands of spins): 29 s on 16 vCPUs (Intel Xeon).", "Together these used 67 vCPU-minutes."]}}